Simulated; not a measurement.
{"formula": "Ca3RhSn", "space_group": "Fmmm", "property": "Mössbauer parameters", "of": {"nucleus": "119Sn"}, "method": {"name": "r²SCAN", "program": "dft", "known_error": "In our tests its isomer shifts missed 27 measured ones by 0.12 mm/s on average, and its splittings were typically a quarter off, and too large for tin(II)."}, "notes": ["The parameters are for atoms at rest. Velocities are for the γ ray of 23.87 keV. The splitting has the sign of eQVzz, for the excited level's tabulated quadrupole moment Q of −132 mb (Stone, IAEA, INDC(NDS)-0833, 2021).", "The isomer shift is against CaSnO₃ or SnO₂, from the density at the nucleus by a straight line that is fitted to the measured shifts of 27 sites. How well it ranks similar crystals hasn't been tested.", "Spin–orbit coupling is left out, which can move the gradients at and beside Sn. In our tests it moved some heavy elements' by next to nothing, and Bi's in Bi₂Se₃ by over half."], "structure": {"cell": {"a": 6.716, "b": 9.718, "c": 16.228}, "sites": [["Ca", "8i", 0, 0, 0.1996], ["Ca", "16m", 0, 0.1966, 0.392], ["Rh", "8f", 0.25, 0.25, 0.25], ["Sn", "8g", 0.2085, 0, 0]], "relaxed_in": "r²SCAN", "starting_structure": "a calculated one from the Alexandria database"}, "values": {"sites": {"Sn": {"isomer_shift_mm_per_s": 1.95, "quadrupole_splitting_mm_per_s": -0.49, "Vzz_1e21_V_per_m2": 5.77, "asymmetry": 0.36, "Vzz_axis": "along a (towards a neighbouring Sn)"}}}, "ground_state": {"method": "r²SCAN", "program": "dft", "energy_above_hull_meV_per_atom": 97, "magnetic_order": "none"}, "notes_on_the_results": {"notes": ["By Löwdin's projections, Sn's valence shell holds 1.43 s and 3.32 p electrons, of which the p orbital along the axis of Vzz holds 0.94 electrons, and the two across it 1.19 each on average. These counts move charge from anions to cations, so they compare only between sites with like neighbours, and to about 0.03 electron. In our tests such counts followed large changes of a gradient, but not always those of about 10%. In a few test crystals an s electron was worth about +3.6 mm/s of shift, and a p electron −0.4."]}, "run_times": {"this_property": ["r²SCAN single point with electric field gradients, 2 runs (10 atoms): 9 s (720 k-points) and 25 s (1,500 k-points) on 16 vCPUs.", "r²SCAN single point (10 atoms, 300 k-points): 54 s on 4 vCPUs (Intel Xeon).", "Together these used 13 vCPU-minutes."]}}